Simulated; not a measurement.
{"formula": "KCd2Cl5", "space_group": "Cmcm", "property": "orbital make-up of the electronic states", "method": {"name": "r²SCAN+rVV10, with Löwdin's projections of the states", "program": "our DFT code", "known_error": "In our tests on 61 crystals, our DFT code and VASP agreed within 0.05 eV on a centre and 1 point on a share nine times in ten, but another choice of orbitals often changes a share by 10 to 60% of itself, and typically moves a centre by 0.1 eV, or by 0.3 for an early metal's d and 0.7 for a metal's p."}, "notes": ["Our DFT code projects the states on free atoms' orbitals, made orthogonal by Löwdin's method, and our own script averages over energy, so counts and shares are approximate.", "A shell's centre is the mean energy of the middle 80% of its filled states, over all its element's atoms, and its marks are the means around their 10% and 90% points. Its count includes its share of the bonds, so a formally empty shell has one too.", "In our tests against measurement (in arXiv:1505.05245 and arXiv:2007.11150), r²SCAN put the d states of Zn and Cd 1.6 to 3.2 eV too high.", "Energies are from the valence-band top, and states are counted down to −17 eV. A shell may have gaps between its marks, so its centre is a mean and needn't be a level. Weight in a distant band can pull a mark far out, and the centre too.", "The shares of the highest filled and the lowest empty state are means over any states that are degenerate with them. Those within 0.3 eV can differ, since a flatter band nearby can outweigh that state.", "The remaining notes are on the crystal's structure and ground state.", "The gap of a halide in r²SCAN+rVV10 is typically 25 to 35% too narrow, by our tests."], "caution": "Some of these results are doubtful; see the notes after them.", "values": {"filled_shells": {"K 3p": {"electrons_per_atom": 6.0, "centre_eV": -11.64, "lower_mark_eV": -11.7, "upper_mark_eV": -11.6}, "Cd 4d": {"electrons_per_atom": 10.0, "centre_eV": -6.88, "lower_mark_eV": -7.2, "upper_mark_eV": -6.4}, "Cl 3p": {"electrons_per_atom": 5.7, "centre_eV": -1.66, "lower_mark_eV": -3.6, "upper_mark_eV": -0.6}}, "shares_within_0.3_eV_of_the_valence_band_top_percent": {"Cl 3p": 95, "Cd 4d": 4, "the rest": 1}, "shares_within_0.3_eV_of_the_conduction_band_bottom_percent": {"Cl 3p": 15, "the rest": 84}, "shares_of_the_highest_filled_state_percent": {"Cl 3p": 95, "Cd 4d": 4, "the rest": 1}, "shares_of_the_lowest_empty_state_percent": {"Cl 3p": 12, "the rest": 88}}, "structure": {"cell": {"a": 5.37, "b": 11.877, "c": 12.895}, "sites": [["K", "4c", 0, 0.0113, 0.25], ["Cd", "8f", 0, 0.3517, 0.0588], ["Cl", "4c", 0, 0.2772, 0.25], ["Cl", "8f", 0, 0.1571, 0.5384], ["Cl", "8f", 0, 0.445, 0.624]], "relaxed_in": "r²SCAN+rVV10", "starting_structure": "a calculated one from the Alexandria database"}, "ground_state": {"method": "r²SCAN+rVV10", "program": "our DFT code", "energy_above_hull_meV_per_atom": 36, "magnetic_order": "none"}, "notes_on_the_results": {"notes": ["The highest energy at which K 3p holds most of the states is −11.52 eV, and the next band begins 4.25 eV above that.", "The rest of the states lies in shells that aren't named, such as most elements' outer s, or in no orbital, as between the atoms. At the conduction-band bottom it is so large that the named shells are a poor description. Most metals' empty p shells aren't projected on, so their neighbours' counts and shares take in part of that weight."]}, "run_times": {"this_property": ["Our DFT code, r²SCAN+rVV10 single point with density of states (16 atoms, 75 k-points, 720-point k-mesh for the density of states): 38 s on 16 vCPUs (Intel Xeon)."]}}